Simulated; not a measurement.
{"formula": "Sc4HfGa5", "space_group": "P4/mmm", "property": "relaxed structure and formation energy", "method": {"name": "r²SCAN", "program": "dft", "known_error": "On alloys and other crystals with few anions or none in our tests, it missed measured formation enthalpies by 0.05 eV per atom and volumes by 1.5% on average. Its competing phases and elements may have used any of our builds. Put on one zero, their energies agreed within 0.13 meV per atom in nine of ten, but about one magnetic run in fifty ended in another state."}, "notes": ["A learned potential took the relaxation's first steps, and DFT finished it. No distortion of lower symmetry was looked for, except any that an order of spins or orbitals brings, so the crystal may be unstable against one.", "The values with spin–orbit coupling rest on a further run, with no atom moved and the spins started along c. All the others leave it out.", "The hull is built from a list of measured and predicted phases of these elements, in the same method. Most of those were relaxed by a learned potential and then loosely by DFT, which in a few left the potential's cell as it was.", "In our tests the cohesive energies of 22 transition metals missed by 0.4 eV per atom on average, and a compound carries its elements' errors in proportion.", "The states at the Fermi level are averaged over about 0.1 eV.", "A label such as Sc1 counts that element's sites, in the structure's order.", "The formation energy is relative to hcp Sc (ferromagnetic in r²SCAN, unlike the real metal; the moments lower that metal by about 40 meV per Sc atom), hcp Hf and α-Ga.", "Our list of phases has no other structure of this formula, so none was compared."], "caution": "Some of these results are doubtful; see the notes after them.", "structure": {"cell": {"a": 3.043, "c": 19.925}, "sites": [["Sc", "2g", 0, 0, 0.1991], ["Sc", "2g", 0, 0, 0.4], ["Hf", "1a", 0, 0, 0], ["Ga", "1d", 0.5, 0.5, 0.5], ["Ga", "2h", 0.5, 0.5, 0.0992], ["Ga", "2h", 0.5, 0.5, 0.2999]], "relaxed_in": "r²SCAN", "before_relaxation": {"source": "a calculated one from the Alexandria database", "space_group": "P4/mmm", "cell": {"a": 3.095, "c": 19.559}, "sites": [["Sc", "2g", 0, 0, 0.2007], ["Sc", "2g", 0, 0, 0.4002], ["Hf", "1a", 0, 0, 0], ["Ga", "1d", 0.5, 0.5, 0.5], ["Ga", "2h", 0.5, 0.5, 0.0999], ["Ga", "2h", 0.5, 0.5, 0.3005]]}}, "values": {"formation_energy_eV_per_atom": -0.595, "energy_above_hull_meV_per_atom": 72, "cohesive_energy_eV_per_atom": 4.26, "band_gap_eV": 0.0, "states_at_fermi_level_per_eV_per_atom": 0.58, "unenhanced_sommerfeld_coefficient_mJ_per_K2_per_mol_of_atoms": 1.38, "density_g_per_cm3": 6.36, "volume_Å3_per_atom": 18.44, "magnetic_order": "antiferromagnetic", "kind_of_order_is_decided_in_this_method": false, "net_moment_μB_per_formula_unit": 0.0, "formation_energy_with_spin_orbit_eV_per_atom": -0.595, "band_gap_with_spin_orbit_eV": 0.0, "states_at_fermi_level_with_spin_orbit_per_eV_per_atom": 0.59, "dimensions_of_bonding": 3, "is_polar": false, "nearest_neighbours_Å": {"Hf–Ga": 2.92, "Sc–Ga": 2.93}, "neighbours": {"Sc1": "8 Ga (4 at 2.93 and 4 at 2.94 Å) and 4 Sc at 3.04 Å [cuboctahedron]", "Sc2": "8 Ga at 2.93 Å and 4 Sc at 3.04 Å [cuboctahedron]", "Hf": "8 Ga at 2.92 Å and 4 Hf at 3.04 Å [cuboctahedron]", "Ga1": "8 Sc at 2.93 Å and 4 Ga at 3.04 Å [cuboctahedron]", "Ga2": "4 Hf at 2.92 Å, 4 Sc at 2.93 Å and 4 Ga at 3.04 Å [cuboctahedron]", "Ga3": "8 Sc (4 at 2.93 and 4 at 2.94 Å) and 4 Ga at 3.04 Å [cuboctahedron]"}, "shortest_distances_of_other_pairs_Å": {"Sc–Hf": 3.97}, "lowest_mixture_of_other_formulas": [{"formula": "ScGa", "space_group": "Cmcm", "share_of_atoms": 0.8, "formation_energy_eV_per_atom": -0.683, "structure_is_from": "the Materials Project"}, {"formula": "HfGa", "space_group": "I4_1/amd", "share_of_atoms": 0.2, "formation_energy_eV_per_atom": -0.604, "structure_is_by_analogy": true}], "energy_above_that_mixture_meV_per_atom": 72}, "notes_on_the_results": {"notes": ["The HfGa in the mixture lies 29 meV per atom below a measured form, which is in space group Pbcm (COD 1522450).", "The magnetic order is undecided, since the lowest states are too close to rank with confidence. DFT often gives a metal weak moments that the real one lacks, so this one's may not be real."]}, "run_times": {"relaxation_and_ground_state": ["The learned potential PET-MAD, first guess at the structure, which DFT may not use (10 atoms): 12 s on 4 vCPUs (AMD EPYC).", "r²SCAN single point, 10 runs (10 atoms): from 11 s (196 k-points, light settings) to 29 s (196 k-points, spin-polarised, light settings) on 4 vCPUs (AMD EPYC), summing to 3.3 min.", "r²SCAN single point, 25 runs (spin-polarised): from 12 s (20 atoms, 128 k-points, light settings) to 44 s (20 atoms, 256 k-points) on 16 vCPUs (AMD EPYC), summing to 7.9 min.", "r²SCAN relaxation, 2 runs (spin-polarised, 5 steps): 16 s (10 atoms, 196 k-points) and 49 s (20 atoms, 98 k-points) on 16 vCPUs (AMD EPYC).", "r²SCAN single point with band energies (10 atoms, 512 k-points, bands at 147 k-points, spin-polarised): 32 s on 16 vCPUs (AMD EPYC).", "r²SCAN single point with density of states (10 atoms, 98 k-points, 784-point k-mesh for the density of states, spin-polarised): 17 s on 16 vCPUs (AMD EPYC).", "r²SCAN+SOC single point with density of states (10 atoms, 98 k-points, 784-point k-mesh for the density of states): 33 s on 16 vCPUs (AMD EPYC).", "Together these used 3.0 vCPU-hours."]}}